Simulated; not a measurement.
{"formula": "BaZrO3", "space_group": "Pm-3m", "property": "the optical frequencies, with the atoms that move in each", "method": {"name": "lattice dynamics at Γ, starting from the crystal as relaxed in HSE06", "program": "our DFT code", "run_in": "HSE06", "as_run": ["Our DFT code calculated the vibrations at Γ by perturbation theory in HSE06, for the relaxed crystal."], "in_general": "The harmonic frequencies at the zone centre of the primitive cell are calculated in the ground state's own method and magnetic order, for a metal or an insulator. They leave out the longitudinal shift, anharmonicity and the rest of the zone, so they can't show that a crystal is stable. Against 15 or more crystals' measurements, r²SCAN's and HSE06's highest frequency was typically 2 or 3% off, more if soft. Our DFT code gives the force constants, or VASP the forces on displaced atoms, from which our own scripts take them. The scripts impose the crystal's symmetry and the acoustic sum rule, and find the modes."}, "notes": ["Our DFT code calculated the vibrations at Γ by perturbation theory in HSE06, for the relaxed crystal."], "values": {"lowest_optical_vibration_at_Γ_in_cm⁻¹": 100, "highest_vibration_at_Γ_without_the_longitudinal_shift_in_cm⁻¹": 496}, "structure": {"cell": {"a": 4.192}, "sites": [["Ba", "1a", 0, 0, 0], ["Zr", "1b", 0.5, 0.5, 0.5], ["O", "3c", 0, 0.5, 0.5]], "relaxed_in": "HSE06", "starting_structure": "a measured one from the Crystallography Open Database"}, "notes_on_the_results": {"notes": ["Optical vibrations at Γ in cm⁻¹, each with the element that has the largest share of its kinetic energy: 100 (×3, 45% Ba), 203 (×3, 54% Zr), 203 (×3, 100% O), 496 (×3, 99% O). In a polar crystal these are the transverse frequencies.", "Each element's frequency in cm⁻¹, if one of its atoms moved in every primitive cell, all in step, with the other atoms held, as a root mean square over sites and directions: Ba 84, Zr 159 and O 320. The root mean square of all the frequencies at Γ, with the three acoustic ones as zero, is 260 cm⁻¹."]}, "run_times": {"this_calculation": ["Our DFT code, HSE06 DFPT Γ-point phonons with their ground state (5 atoms, 128 k-points): 64 s on 16 vCPUs (Intel Xeon)."]}}